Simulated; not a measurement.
{"formula": "Cs3RbTc2O8", "space_group": "C2/m", "property": "band gap", "method": {"name": "HSE06, without phonons or spin–orbit coupling", "program": "dft", "known_error": "In our one test on a magnet of a 4d or 5d metal HSE06's gap was about 2 eV wider than the measured one, and in 44 magnetic insulators of 3d metals it missed by 0.7 eV on average."}, "notes": ["The least direct gap is taken within one spin.", "An atomic sphere holds only a third to three quarters of a 4d or 5d ion's spin.", "Coordinates of k are in the reciprocal axes of the conventional cell.", "The remaining notes are on the crystal's structure and ground state.", "r²SCAN can choose the wrong magnetic order, or give one to a crystal that really has none."], "caution": "Some of these results are doubtful; see the notes after them.", "structure": {"cell": {"a": 11.264, "b": 6.538, "c": 8.482, "beta": 90.3}, "sites": [["Cs", "2a", 0, 0, 0], ["Cs", "4i", 0.3344, 0, 0.3372], ["Rb", "2c", 0, 0, 0.5], ["Tc", "4i", 0.3324, 0, 0.7925], ["O", "4i", 0.1839, 0, 0.7197], ["O", "4i", 0.3238, 0, 0.998], ["O", "8j", 0.0933, 0.2851, 0.2881]], "relaxed_in": "r²SCAN", "starting_structure": "a calculated one from the Alexandria database"}, "values": {"band_gap_eV": 1.56, "gap_type": "indirect, but nearly direct", "valence_top_at": "zone-boundary point k = (1, 0, −0.5)", "conduction_bottom_at": "zone-boundary point k = (1, 0, 0)", "least_direct_gap_eV": 1.57, "least_direct_gap_at": "zone-boundary point k = (1, 0, 0)", "sizes_of_the_largest_moments_within_atomic_spheres_μB": {"Tc": 0.42}}, "ground_state": {"method": "r²SCAN", "program": "dft", "energy_above_hull_meV_per_atom": 7, "band_gap_eV": 0.16, "magnetic_order": "ferromagnetic", "kind_of_order_is_decided_in_this_method": false}, "notes_on_the_results": {"notes": ["Both edges belong to the majority spin.", "HSE06 can hold up moments and open a false gap in a compound of a 4d or 5d metal that is really a metal, as many ruthenates and molybdates are.", "The remaining notes are on the crystal's structure and ground state.", "The crystal's relaxation began in space group P-3m1 with 14 atoms in the primitive cell, and didn't keep that symmetry.", "The magnetic order is undecided, since the lowest states are too close to rank with confidence."]}, "run_times": {"this_property": ["HSE06 single point with band energies, 2 runs (14 atoms, 24 k-points, spin-polarised): 26 s (bands at 5 k-points) and 41 s (bands at 2 k-points) on 16 vCPUs (Intel Xeon)."]}}